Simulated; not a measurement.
{"formula": "SrPdP2", "space_group": "Cmcm", "property": "plasma frequency and Fermi velocity", "method": {"name": "r²SCAN", "program": "The DFT code and BoltzTraP2 26.3.1", "known_error": "In our tests on 28 metals, its plasma frequencies missed the measured ones by 13% in the median and were mostly too high, most of all in the magnets Fe and FeSn, at 1.7 and 2.6 times the measured."}, "notes": ["BoltzTraP2 interpolated the bands from 1539 irreducible k-points. The sums over the Fermi surface are at 300 K, without spin–orbit coupling. The plasma frequency is Drude's, unscreened. All electrons are taken to have one mean free path λ, which isn't calculated. Correlations that make electrons heavier are left out."], "values": {"plasma_frequency_eV": 4.54, "rms_fermi_velocity_1e5_m_per_s": 7.23, "resistivity_times_mean_free_path_1e-16_ohm_m2": 18.6, "lowest_plasma_frequency_eV": 2.52, "highest_plasma_frequency_eV": 5.89, "resistivity_times_mean_free_path_along_best_axis_1e-16_ohm_m2": 12.7, "resistivity_times_mean_free_path_along_worst_axis_1e-16_ohm_m2": 45.8}, "structure": {"cell": {"a": 4.434, "b": 16.308, "c": 4.351}, "sites": [["Sr", "4c", 0, 0.105, 0.25], ["Pd", "4c", 0, 0.3161, 0.25], ["P", "4c", 0, 0.4674, 0.25], ["P", "4c", 0, 0.7501, 0.25]], "relaxed_in": "r²SCAN", "starting_structure": "a calculated one from the Alexandria database"}, "ground_state": {"method": "r²SCAN", "program": "dft", "energy_above_hull_meV_per_atom": 69, "magnetic_order": "none"}, "notes_on_the_results": {"notes": ["The plasma frequency is 5.89 eV along c, 4.56 along a and 2.52 along b, with a root mean square of 4.54. On their own k-mesh, these sums have 0.30 states per eV and atom at the Fermi level.", "The resistivity times λ is 12.7 × 10⁻¹⁶ Ω m² along c, 16.4 along a and 45.8 along b, with a harmonic mean of 18.6."]}, "run_times": {"this_property": ["r²SCAN single point with band energies (8 atoms, 270 k-points, bands at 88 k-points): 18 s on 4 vCPUs (AMD EPYC).", "r²SCAN single point with band energies, 6 runs (8 atoms, 270 k-points): from 7 s (bands at 240 k-points) to 15 s (bands at 1,539 k-points) on 16 vCPUs (AMD EPYC), summing to 62 s.", "BoltzTraP2, band interpolation and Boltzmann transport, 4 runs (8 atoms, 4 bands): from 4 s (88 irreducible k-points) to 13 s (1,539 irreducible k-points) on 4 vCPUs (AMD EPYC), summing to 28 s.", "Together these used 20 vCPU-minutes."]}}